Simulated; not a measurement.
{"formula": "ZrPd5", "space_group": "Cmmm", "property": "surface energy and work function", "of": {"face": "(0 1 0)", "termination": "2 Pd, with ZrPd at 1.95 Å beneath it as cut"}, "method": {"name": "r²SCAN on a slab", "program": "dft", "known_error": "In our r²SCAN tests, work functions were 0.2 eV too low on average and up to 0.7 (37 faces of 16 crystals), and five elements' mean surface energies within 21% of measurement; compounds' are untested."}, "notes": ["The surface stress is rough: in our test on one face of a metal, it went from 0.8 to 1.9 N/m with the mesh and the thickness.", "The cut breaks 50.0 Pd–Pd (2.79 to 2.84 Å) bonds per nm², for the two new faces together.", "The slab is bare and stoichiometric. A learned potential (PET-OMat) chose its cut and starting positions, from which r²SCAN relaxed it. A reconstruction may have been missed, and no other thickness was tried."], "values": {"surface_energy_J_per_m2": 1.42, "work_function_eV": 4.63, "tensile_surface_stress_averaged_over_directions_N_per_m": 1.5, "outer_atoms_move_out_from_slab_middle_A": {"Pd": -0.04}}, "structure": {"cell": {"a": 4.002, "b": 11.763, "c": 4.001}, "sites": [["Zr", "2a", 0, 0, 0], ["Pd", "2c", 0.5, 0, 0.5], ["Pd", "4i", 0, 0.3359, 0], ["Pd", "4j", 0, 0.1671, 0.5]], "relaxed_in": "r²SCAN", "starting_structure": "a calculated one from the Open Quantum Materials Database", "slab": {"atoms": 18, "thickness_A": 17.6, "surface_cell": {"a": 4.0, "b": 4.0, "gamma": 90.0}}}, "ground_state": {"method": "r²SCAN", "program": "dft", "energy_above_hull_meV_per_atom": 0, "magnetic_order": "none"}, "run_times": {"this_property": ["The learned potential PET-OMat, first guess at the structure, which DFT may not use (6 atoms): 9 s on 4 vCPUs (Intel Xeon).", "The learned potential PET-OMat, screening and relaxations of candidate slabs, 3 runs (at most 112 atoms): from 27 s to 86 s (both of those: 1 face) on 16 vCPUs, summing to 3.3 min.", "r²SCAN relaxation in a fixed cell, 4 runs (cell with vacuum): from 16 s (18 atoms, 81 k-points, 6 steps) to 2.1 min (48 atoms, 27 k-points, 4 steps) on 16 vCPUs, summing to 4.4 min.", "r²SCAN single point, 8 runs: from 9 s (6 atoms, 3,332 k-points) to 1.8 min (48 atoms, 70 k-points, cell with vacuum) on 16 vCPUs, summing to 5.4 min.", "Together these used 3.5 vCPU-hours.", "These runs were for 4 cuts of its faces together."]}}